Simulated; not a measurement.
{"fragment": "Si2Cl6", "formula": "Si2Cl6", "covered_by": "Br*, 10 in the cell, or 6.5 a nm²", "face": "TaSi₂(10-12)", "about": "Part of a network of reactions for the thermal atomic layer deposition of TaSi2 on itself. The slab was cut from the crystal at rev-vdW-DF2's lattice (a = 4.800, c = 6.586 Å), and is 7.6 Å thick, with its lowest 52% of atoms held and Si outermost. In rev-vdW-DF2 it had the lowest surface energy of 24 endings of 6 low-index faces that aren't polar, each in its smallest cell, at chemical potentials midway between those of the film's equilibria with its two neighbouring solids. In rev-vdW-DF2's tests of this slab with Cl, CO and an adatom, a finer k-mesh than the energies' moved an energy of adsorption by up to 0.009 eV (0.6%), a wider cell (where the site was the same) by 0.01 eV (0.7%), and more held layers by 0.06 eV (3.8%), where the percentages are of those energies' mean size.", "method": "Plane-wave PAW DFT in our DFT code. rev-vdW-DF2 made the structures and vibrations, from starts that learned potentials proposed, and r²SCAN+rVV10, optB88-vdW and RPBE are single points on those structures. optB88-vdW is close kin to rev-vdW-DF2, so their agreement shows little. RPBE has no dispersion, so it binds large fragments too weakly, to the slab and to each other. A star marks what is adsorbed. Energies are electronic, with no zero-point energy unless they say so. PET-MAD ran with D3 dispersion. The slab is Ta27Si60, with its lowest 45 atoms held, in a cell of 1.53 nm² by 27.5 Å, with a dipole correction. Its k-mesh is 2×2 shifted for structures and 3×3 shifted for energies, which are extrapolated from a Gaussian smearing of 0.2 eV. Each energy had a search for lower electronic states. rev-vdW-DF2's also tested for a magnet, and the other methods have spin only where it found one. In a bond or a structure the slab's atoms are marked (s) and the layer's (l), and z is from the slab's highest atom under the layer alone. Atoms count as bonded within 1.22 times the sum of their covalent radii plus 0.1 Å, and hollows of different stacking aren't told apart. Wavenumbers are with the slab held still, so by the reduced mass the stretch of a bond to one of its atoms is too low, by up to about half where that atom is much the lighter. The layer is held still too, so the stretch of a heavy atom's bond to one of its light atoms can be several times too low. The layer's copies are spectators, and whatever the equation names is added to them. Every structure has that same count, which stay whole on the slab but are arranged anew, and its energy is taken against the layer alone, as its own search arranged it, which needn't be the lowest way. What is added can squeeze the spectators into the rest of a small cell, which can cost more than on a wide face at this coverage. Only a metal atom that is added, bare or in a complex, may bond to spectators, and not if one of its ligands is their like. Any other bond to one counts as another species, and so as another step. Whether such a layer would form, or last at a process's temperature, isn't tested here.", "the_layer_alone_in_rev-vdW-DF2": {"copies_by_their_bonds": {"Br to 1 Si and 1 Ta": 6, "Br to 1 Si": 4}}, "known_errors": ["Against 9 binding energies of H, O and small molecules on Ru, Rh and Ir, derived from measurements, the mean absolute error was 0.33 eV (29% of the mean size) in rev-vdW-DF2, 0.49 (43%) in r²SCAN+rVV10, 0.33 (29%) in optB88-vdW and 0.29 (25%) in RPBE. In rev-vdW-DF2, all of them were too strong. RPBE's error is mostly that of NH₃ and two alkanes, which it binds too weakly or not at all. In rev-vdW-DF2, 7 differences between them of over 0.2 eV (0.61 on average) were 25% off, and 100% had the right sign. So rev-vdW-DF2 missed our pass mark (0.2 eV and 25%, with differences under 50% off and 85% right in sign). Trends between faces are barely tested. No measured case had a halogen, a precursor or a large ligand, or was on Mo or a compound.", "That check is of clean faces. Among spectators only two values were checked, water's binding among O on Ru and CO's barrier to burning among O on Rh (with 0.44 of a layer, against the measured 0.5), and the mean absolute error was 0.18 eV (20% of the mean size) in rev-vdW-DF2, 0.33 (37%) in r²SCAN+rVV10, 0.18 (21%) in optB88-vdW and 0.27 (30%) in RPBE. These are too few for a pass.", "A lower arrangement may exist. A fragment that is no step's reactant has seldom had such a start.", "Of 161 random states and tops on covered faces, a search twice as long from another seed found one lower by over 0.1 eV for 29 (18%), by 1.12 eV at most, and only a higher one for 25. It found one for 1 of the 2 that had none.", "In 14 random cases with no spin in the narrower cells, VASP's r²SCAN+rVV10 gave the saddles' heights over their two ends within 0.008 eV of this program's on average (1.0% of their mean size), and 0.04 eV at worst."], "search": "The learned potential PET-MAD relaxed 112 starts, and then 64 changes to the lowest. The starts brought the free molecule down onto the layer or into a hole in it, or took its poses from the clean face, so a lower form may lie behind a barrier. Some were set aside, as one of the slab's atoms left its site (2 starts). Another learned potential relaxed the lowest again. DFT relaxed 4 of the proposed structures.", "reaction": "Si2Cl6(g) → Si2Cl6*", "its_energy_eV": {"covered": {"rev-vdW-DF2": -0.45, "r²SCAN+rVV10": -0.49, "optB88-vdW": -0.64, "RPBE": 0.35, "range": "0.99 eV, 205% of their mean size (0.19 eV without RPBE)", "signs": "differ, but only by RPBE's"}, "clean": {"rev-vdW-DF2": -0.52, "r²SCAN+rVV10": -0.54, "optB88-vdW": -0.67, "RPBE": 0.42}}, "rise_from_the_clean_face_eV": {"rev-vdW-DF2": 0.08, "r²SCAN+rVV10": 0.05, "optB88-vdW": 0.03, "RPBE": -0.07, "range": "0.15 eV, of values near zero (0.05 eV without RPBE)", "signs": "differ, but only by RPBE's"}, "in_rev-vdW-DF2": {"bonded": "it lies clear of the slab", "bonded_on_the_clean_face": "no bond to the slab", "bonds_to_the_slab_Å": "none, and the nearest contact is 4.66 Å", "own_bonds_Å": {"Cl1–Si2": 2.05, "Si2–Cl3": 2.05, "Si2–Cl4": 2.05, "Si2–Si5": 2.37, "Si5–Cl6": 2.04, "Si5–Cl7": 2.05, "Si5–Cl8": 2.05}, "bader_charge_e": -0.01, "bader_charges_e": {"Cl1": -0.71, "Si2": 2.14, "Cl3": -0.72, "Cl4": -0.72, "Si5": 2.15, "Cl6": -0.71, "Cl7": -0.71, "Cl8": -0.72}, "work_function_eV": {"the_layer_alone": 5.16, "with_it": 5.09}, "wavenumbers_cm-1": "4 15 20 23 29 31 38 79 82 114 117 130 165 167 198 199 228 326 433 560 563 570 582 584", "to_the_nearest_spectators_Å": ["Cl4–Br(l) 3.59", "Cl8–Br(l) 3.69", "Cl8–Br(l) 3.72"], "structure_Å": "Cl1 0.00 0.00 7.19; Si2 -0.14 -0.76 5.30; Cl3 -1.51 0.34 4.23; Cl4 1.70 -0.61 4.40; Si5 -0.83 -3.02 5.40; Cl6 0.70 -4.26 4.85; Cl7 -1.42 -3.47 7.31; Cl8 -2.42 -3.32 4.14; Br(l) 0.35 -2.35 1.56; Br(l) -2.87 -5.94 1.58; Br(l) -3.17 -1.23 1.16"}, "run_times": ["a search for a fragment's layers with the learned potential PET-MAD (109 atoms): 3,110 s on 16 vCPUs (AMD EPYC).", "anneals by molecular dynamics, and relaxations with a learned potential, and not DFT (97 atoms): 103 s on one shared H100.", "relaxations with a learned potential, and not DFT, 2 runs (97 to 105 atoms): 1 to 2 s each on one shared H100.", "rev-vdW-DF2 relaxation of a slab in our DFT code, 8 runs (97 to 105 atoms): 126 to 1,312 s each on 16 vCPUs (AMD EPYC, Intel Xeon).", "rev-vdW-DF2 single point on a slab in our DFT code, with a search for lower electronic states, 4 runs (97 to 105 atoms): 44 to 422 s each on 16 vCPUs (AMD EPYC).", "a search for a fragment's poses with the learned potential PET-MAD (95 atoms): 950 s on 16 vCPUs (AMD EPYC).", "a search for a fragment's poses among spectators with the learned potential PET-MAD (105 atoms): 561 s on 16 vCPUs (AMD EPYC).", "r²SCAN+rVV10 single point on a slab in our DFT code, with a search for lower electronic states, 2 runs (97 to 105 atoms): 205 to 391 s each on 16 vCPUs (AMD EPYC, Intel Xeon).", "optB88-vdW single point on a slab in our DFT code, with a search for lower electronic states, 2 runs (97 to 105 atoms): 82 to 204 s each on 16 vCPUs (AMD EPYC, Intel Xeon).", "RPBE single point on a slab in our DFT code, with a search for lower electronic states, 2 runs (97 to 105 atoms): 177 to 185 s each on 16 vCPUs (Intel Xeon).", "rev-vdW-DF2 force constants of an adsorbate by finite differences in our DFT code, 2 runs (105 atoms): 531 to 560 s each on 16 vCPUs (AMD EPYC)."]}